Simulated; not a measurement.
{"title": "the first reaction of F₂ near the Si–Si chain bond of (*Si)(*SiF)SiF₂, on Si(110), with one F on each top Si atom (after 1 F₂)", "sort": "an etchant's first reaction at a bond", "process": "chemical etching, by neutral molecules or atoms in a vacuum, with no ions, light or solvent", "equation": "the surface + F₂(g) → F (on the site's own Si49 and its neighbour Si56) + F (on the site's own Si49), with the surface's Si49–Si56 (the named bond) parted", "notation": "A star marks an atom that is bound to the rest of the solid, a dot a dangling bond, and (g) one molecule or atom in the gas.", "surface": "Si(110), with one F on each top Si atom. It was made from the H-ended face, with F in place of each H. The surface had already been through (*Si)(*SiF)₂SiF + F₂(g) → (*Si)(*SiF)SiF₂ + *SiF₂. Each earlier step gave the lowest such product that a search found, whatever its barrier.", "molecules": ["F₂, fluorine"], "method": {"slab": "The slab was cut from the bulk crystal, with 5 atomic layers and an H-capped back. The lowest layer and its H are held. For this record DFT relaxed all but the 24 held atoms of the slab's 86 (Si₆₀H₁₂F₁₄), in a periodic cell of 11.53 by 10.87 Å at 90° (1.25 nm²) that is 25 Å high. The cell's sides and the held atoms' places were set beforehand, with our DFT code, another plane-wave PAW code.", "dft": "Plane-wave PAW DFT in VASP 6.6.1, with a cutoff of 500 eV, a 2×2 mesh of k-points shifted from Γ by 0.5 and 0.5 of a step, Gaussian smearing of 0.01 eV and a dipole correction. Each gas is one molecule in a box, at the same cutoff. The PAW datasets are VASP's F_GW_new, H_GW and Si, whose projectors are applied in real space on slabs. Structures were converged on r²SCAN+rVV10's own forces, to 0.03 eV/Å unless a doubt says otherwise, by our optimiser, in which a learned potential only chooses the next point. Each energy is then a single point from a fresh start, with its total moment held at a whole number. Where a closed shell on a slab had orbitals that polarise easily, or a narrow gap, a start with opposed moments was tried too, and a triplet if that won, if the gap was narrow or, in r²SCAN+rVV10, if one atom had filled and empty levels close together. A molecule with a small gap was tried at other total moments. Other methods began from r²SCAN+rVV10's moments, and on a slab kept an open shell's total. The lowest state is given, and that search can miss a lower one. The values in HSE06-D3(BJ), rev-vdW-DF2 and RPBE are such single points on r²SCAN+rVV10's structures, and not those methods' own minima or saddles. RPBE has no dispersion term, so can put a state that dispersion binds, as it does a large adsorbed molecule, far too high. Short launches in RPBE start each run, seed its spins, and print the charges of r²SCAN+rVV10's orbitals, which they then hold still. Their energies and forces, of which VASP can warn, aren't used. HSE06's exact exchange is on VASP's coarser grid (PRECFOCK = Fast), which by an estimate puts about 1% of such cases off by 0.02 to 0.05 eV, or over 10% of a small value.", "search": "Paths were searched with the potential PET-MAD (PET-MAD-S 1.6, learned from r²SCAN without spin), with D3(BJ) added. From 3 choices of reacting atoms it relaxed 80 poses with the bonds half made, tried to climb from 16 of them to saddles, and drove the bonds from 10 other starts, and found 10 paths, repeats included. The choices were of these sorts: end on; side on. 2 of the lowest paths were then tried in DFT. The record gives one that runs downhill from the gas if there is one, and otherwise the lowest, preferring those without side reactions. A lower path, or another reaction altogether, may exist. Any barrier between the gas and the path's start wasn't searched for in DFT. Beside those counts, a second search from 40 new starts, with another learned potential, offered DFT no further path. Paths that begin after some other reaction were refused.", "clusters": "A value “on a cluster” is the slab's in HSE06-D3(BJ), plus the named method's less HSE06-D3(BJ)'s on H12F6Si6, which is cut from each structure around the reacting atoms, with H on its 12 cut bonds. A gas is its own cluster. Those runs are PySCF's, all-electron and scalar-relativistic (X2C), with density fitting and no counterpoise correction. The functionals are in x2c-TZVPPall with added diffuse functions, and the VV10 and rVV10 terms are evaluated on densities that were converged without them. Whatever the cluster leaves out, such as most of a molecule's binding by dispersion, stays the hybrid's. As a test of the cut, the change from r²SCAN+rVV10 to HSE06-D3(BJ) in the reaction energy differs by 0.03 eV between cluster and slab, or 0% of that value. In six steps of deposition, ωB97M-V's values on a cluster lay a mean 0.07 eV (6%) from its values on the whole slab in our DFT code, mostly binding more, and 0.19 eV (25%) for one adsorption.", "zero_point_terms": "They are harmonic, from the vibrations of 7 atoms at and around the reacting bonds, with all the others held. DFT's are from central differences of 0.03 Å, which soften the turning of an X–H, so that a free H₂'s or HF's reads up to about 200i cm⁻¹. "}, "known_errors": ["Where 17 saddles from the same search were set against experiments, mostly for small molecules on silicon and metals, r²SCAN+rVV10's energy from the gas was off by 0.38 eV on average (70% of their mean size), and too low in 16. Against seven measured activation energies of eliminations from silanes, halodisilanes and germanes in the gas, r²SCAN+rVV10 with zero-point terms was off by 0.18 eV on average (8%), and missed our mark on the changes between like reactions (0.28 eV off, or about 100% of their mean size). On those molecules ωB97M-V (7%) and CCSD(T) (5%) met our marks. The highest step of one atom's removal didn't predict the measured activation energies of eight whole etches of Si and SiO₂, and missed our mark. Three of those, all by halogens or their atoms, had a stage for which no path to a stable product was found, and the other five were off by 0.8 eV on average (about 80%). These checks, and any counts of repeated searches, are from calculations in our DFT code, another code. The quickest 26 of 28 steps that were searched afresh in both codes had the same sort of outcome, though in one a search found only a part of the path. Their r²SCAN+rVV10 barriers and other energies differed by a mean 0.018 eV (under 2%), and by at most 0.05 eV but for two reaction energies (0.13 and 0.28 eV), whose searches probably found different products. The other 2 weren't compared.", "In a random 44 steps with a whole barrier, a harder search from another seed moved that by a mean 0.04 eV (3%), and lowered no highest saddle by over 0.05 eV, but in two it found only a barrier 0.3 or 0.5 eV (5 or 48%) higher. Of eight with a partial or stray path, it lowered one by 1.05 eV (75% of those barriers' mean). Of 11 with no barrier, it gave a saddle in one. ", "Energies are electronic ones, extrapolated to no smearing, with no zero-point, thermal or entropy terms and no spin–orbit coupling. They hold for this slab and coverage, and the slab's size wasn't varied for this case.", "A surface that earlier steps prepared may not be in its lowest form. ", "Only this bond was searched, so the etchant may react more easily at another. ", "An earlier step can leave the site far uphill, by up to 4 eV on diamond and SiC and about 1 eV on H-ended (110) faces of Si and Ge. The next step can relieve that strain, which may then be half or more of its reaction energy."], "doubts": ["Some of these results are doubtful; see the notes after them."], "reacting_bonds": {"mechanism_searched": "A search for the cleavage of just this bond found no path from the whole etchant and surface. So this one asked only for one F–F bond's parting beside it, and the equation tells what followed. A further try then did find a path for that cleavage, which has a record of its own.", "how_the_search_began": "end on", "bonds_to_break": ["F87–F88"], "pairs_that_the_search_drew_together": ["Si49–F87"]}, "outcome": "No barrier was found along this path. DFT followed it downhill to the reacted state. It starts 0.17 eV below the reactants apart, with the gas's nearest atom 2.6 Å from one of the surface's. That took a rough scan of the bonds' lengths out of a shallow minimum, which rose by no more than 0.02 eV.", "values": [{"quantity": "barrier from the path's start to its end", "definition": "No saddle was found, in r²SCAN+rVV10. The other methods didn't test that.", "eV": {"r²SCAN+rVV10": 0.0}}, {"quantity": "adsorption energy", "definition": "The energy of the path's start less that of the reactants apart. It's negative where the gas binds, before it reacts. Only places near the reacting sites were searched.", "eV": {"r²SCAN+rVV10": -0.17, "HSE06-D3(BJ)": -0.06, "rev-vdW-DF2": -0.12, "RPBE": 0.08, "ωB97M-V on a cluster": -0.11}, "agreement": "The slab's 3 methods with dispersion agree on the sign, and span 0.11 eV, or 65% of r²SCAN+rVV10's value. RPBE, without dispersion, has the opposite sign to r²SCAN+rVV10.", "zero_point_term_to_add_eV": {"r²SCAN+rVV10": 0.01}}, {"quantity": "reaction energy", "definition": "The energy of the path's end less that of the reactants apart. It's negative where the step releases energy. The product is the minimum in which this path ends, and may not be the lowest.", "eV": {"r²SCAN+rVV10": -7.2, "HSE06-D3(BJ)": -6.91, "rev-vdW-DF2": -6.69, "RPBE": -5.77, "ωB97M-V on a cluster": -7.33}, "agreement": "The slab's 3 methods with dispersion agree on the sign, and span 0.51 eV, or 7% of r²SCAN+rVV10's value. RPBE, without dispersion, has the same sign as r²SCAN+rVV10.", "zero_point_term_to_add_eV": {"r²SCAN+rVV10": 0.09}}], "states": {"about": "All of these are r²SCAN+rVV10's, unless a key names another method. An atom's number is its place in the cell, and a bonded neighbour is any atom within about 1.3 times the sum of the covalent radii, which at a saddle can be a mere contact. Energies count from the surface before the step, with any arriving gas far away. A slab's gap and edges are those of the whole thin slab at its k-points, surface states and underside included, so they aren't the material's own. Those points omit Γ, so they can overstate even the slab's gap, and serve only to compare states. Where a molecule has no bound empty level, its LUMO is a state of its box. The dipole is the whole cell's, and is positive where its positive end is on top. Bader's charges are left out where their basins were doubtful, and on a slab with covalent bonds between like atoms, where their signs can mislead. Hirshfeld's are on another scale, and are usually several times smaller. ", "in_order": [{"state": "the surface before the step", "is": "a minimum", "bonded_neighbours_Å": {"Si49": "F73 1.59, F85 1.60, Si46 2.34, Si56 2.36"}, "hirshfeld_charges_e": {"Si49": 0.32}, "gap_eV": {"r²SCAN+rVV10": 2.02, "HSE06-D3(BJ)": 2.45}, "band_edges_from_the_vacuum_eV": {"r²SCAN+rVV10": {"highest_filled": -7.08, "lowest_empty": -5.07}, "HSE06-D3(BJ)": {"highest_filled": -7.45, "lowest_empty": -4.99}}, "dipole_e_Å": -1.25}, {"state": "the arriving gas", "is": "a molecule of F₂", "lengths_Å": {"F87–F88": 1.4}, "bonded_neighbours_Å": {"F87": "F88 1.40", "F88": "F87 1.40"}, "hirshfeld_charges_e": {"F87": 0.0, "F88": 0.0}, "homo_lumo_gap_eV": {"r²SCAN+rVV10": 4.66, "HSE06-D3(BJ)": 7.13}}, {"state": "the path's start", "is": "a minimum", "energy_eV": -0.17, "lengths_Å": {"F87–F88": 1.4, "Si49–F87": 3.1}, "bonded_neighbours_Å": {"Si49": "F73 1.60, F85 1.60, Si46 2.35, Si56 2.36", "F87": "F88 1.40", "F88": "F87 1.40"}, "hirshfeld_charges_e": {"Si49": 0.3, "F87": 0.03, "F88": 0.03}, "gap_eV": {"r²SCAN+rVV10": 1.26, "HSE06-D3(BJ)": 2.45}, "dipole_e_Å": -1.21}, {"state": "the path's end", "is": "a minimum", "energy_eV": -7.2, "lengths_Å": {"F87–F88": 2.35, "Si49–F87": 1.98}, "bonded_neighbours_Å": {"Si49": "F88 1.59, F73 1.60, F85 1.62, F87 1.98, F86 2.25, Si46 2.42", "F87": "Si56 1.69, Si49 1.98", "F88": "Si49 1.59"}, "hirshfeld_charges_e": {"Si49": 0.43, "F87": -0.09, "F88": -0.2}, "gap_eV": {"r²SCAN+rVV10": 2.0, "HSE06-D3(BJ)": 2.44}, "dipole_e_Å": -1.32, "other_bonds_since_the_reactants": "Si49–F86, Si49–F88 and Si56–F87 formed, and Si49–Si56 parted"}]}, "structures": {"about": "Positions in Å of the reacting groups and the atoms that hold them, with the vacuum along +z. The minima and saddles are r²SCAN+rVV10's. The slab is periodic in its plane, so two bonded atoms may be printed a cell apart.", "the path's start": "Si46 5.73 2.66 12.92; Si49 5.35 3.62 15.03; Si56 3.85 5.43 14.92; F73 4.45 2.53 15.77; F85 6.70 3.52 15.88; F86 6.61 5.94 15.71; F87 4.45 4.58 17.84; F88 4.60 3.38 18.56", "the path's end": "Si46 5.80 2.64 13.11; Si49 6.01 3.13 15.47; Si56 3.44 5.46 14.91; F73 5.44 1.71 15.95; F85 7.61 2.87 15.53; F86 6.32 5.26 14.80; F87 4.26 4.01 15.17; F88 5.93 3.96 16.82"}, "notes_on_the_results": {"doubts": ["By the path's end, Si49–Si56 parted too. The search didn't ask for that, and the energies include it."]}, "run_times": ["search for the lowest product with the learned potential PET-MAD and D3(BJ), 2 runs (86 to 88 atoms): 230 to 288 s each on 16 vCPUs (AMD EPYC).", "relaxations with the learned potential PET-MAD and D3(BJ) (86 atoms): 200 s on 8 vCPUs (AMD EPYC).", "search for the step's paths with the learned potential PET-MAD and D3(BJ), 2 runs (88 atoms): 631 to 4,958 s each on 16 vCPUs (AMD EPYC).", "starts for a second search with the learned potential PET-MAD and D3(BJ), 2 runs (88 atoms): 242 to 352 s each on 8 vCPUs (AMD EPYC, Intel Xeon).", "searches for saddles and their ends with a learned potential, and not DFT, 2 runs (88 atoms): 164 to 165 s each on one shared H100.", "single points of a molecule or a capped cluster in HSE06-D3(BJ), ωB97M-V, r²SCAN+rVV10, in a triple-zeta basis, in PySCF, 3 runs (2 to 22 atoms): 13 to 233 s each on 8 vCPUs (AMD EPYC).", "single points of a molecule or a capped cluster in HSE06-D3(BJ), ωB97M-V, r²SCAN+rVV10, in a triple-zeta basis, in PySCF, 5 runs (24 atoms): 230 to 419 s each on 16 vCPUs (AMD EPYC, Intel Xeon).", "search for open lines to the bond with the learned potential PET-MAD and D3(BJ) (88 atoms): 899 s on 16 vCPUs (AMD EPYC).", "first guesses at the step's saddles with the learned potential PET-MAD and D3(BJ) (88 atoms): 340 s on 16 vCPUs (AMD EPYC).", "relaxations with a learned potential, and not DFT (88 atoms): 17 s on one shared H100.", "checks of the proposed structures with the learned potential PET-MAD and D3(BJ) (88 atoms): 18 s on 8 vCPUs (Intel Xeon).", "search for an intact product with the learned potential PET-MAD and D3(BJ) (88 atoms): 400 s on 16 vCPUs (AMD EPYC)."]}